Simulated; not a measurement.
{"formula": "InGaAs2", "space_group": "I-42d", "property": "point defect", "of": {"defect": "Mg on Ga's site"}, "method": {"name": "r²SCAN+rVV10 supercell at one k-point, searched from several starting structures in PBEsol, corrected for its size, and set against HSE06's band edges", "program": "VASP 6.6.1, with our DFT code for the band edges and the permittivity, and pydefect 0.10.1 for the correction", "known_error": "Twenty-four acceptors' levels were 0.26 eV from measured ones on average, and mostly too deep; formation energies were 0.5 eV off for Schottky and Frenkel pairs, nearly all in halides, and a like calculation of neutral oxygen vacancies was 0.8 eV off."}, "notes": ["Only the nearest neighbours are listed, so longer bonds may be left out."], "caution": "Some of these results are doubtful; see the notes after them.", "values": {"host_band_gap_eV": 0.86, "stable_charges": [0, -1], "transition_levels": [{"charges": "0/-1", "above_valence_band_eV": 0.02, "below_conduction_band_eV": 0.84, "kind": "shallow acceptor"}], "formation_energy_with_fermi_level_at_valence_band_top_eV": {"0": 0.91, "-1": 0.93}, "formation_energy_with_fermi_level_in_mid_gap_eV": 0.5, "growth_for_these_energies": {"favours_the_defect": "most", "chemical_potentials_from_elements_at_0_K_eV": {"Mg": -1.26, "Ga": -0.82}, "in_equilibrium_with": ["the phases into which the crystal would decompose, in its place", "solid InAs from the Materials Project", "solid Mg₃As₂ from the Materials Project", "solid MgAs₄ from the Materials Project"]}}, "structure": {"cell": {"a": 5.875, "c": 11.654}, "sites": [["In", "4a", 0, 0, 0], ["Ga", "4b", 0, 0, 0.5], ["As", "8d", 0.2757, 0.25, 0.125]], "relaxed_in": "r²SCAN+rVV10", "starting_structure": "a calculated one from the Alexandria database"}, "ground_state": {"method": "r²SCAN+rVV10", "program": "our DFT code", "energy_above_hull_meV_per_atom": 8, "magnetic_order": "none"}, "notes_on_the_results": {"notes": ["Charges from +1 to −1 were calculated, in a supercell of 48 atoms whose images lie 11.0 Å apart. There, at one mean-value k-point, away from Γ, VASP relaxed six defect structures with PBEsol, and then, with r²SCAN+rVV10, the best at each charge that the defect held. A relaxation stops, often at its first step in the second functional, once it is predicted to gain under 4 meV more in the first or 8 meV in the second, and that gain is counted. One that runs out of steps may have up to 50 meV left. The size correction (after Kumagai and Oba) uses a static permittivity of 13.8 to 13.9 by axis, from our DFT code's perturbation theory with r²SCAN. That functional gives this crystal a direct gap of only 0.53 eV, so the permittivity is a rough one, from a coarse k-mesh that avoids the points of high symmetry.", "Aligned by the mean electrostatic potential, HSE06's valence-band top lies 0.15 eV below r²SCAN+rVV10's, and its conduction-band bottom 0.21 eV above r²SCAN+rVV10's, whose gap is 0.50 eV with the supercell's settings. Unless it is said below, a deep level stays put while those edges move, so its depth changes by that edge's shift.", "The level (0/−1) is shallow: no deeper state of its hole was found by a search that began in PBEsol, and a hydrogen-like model with a calculated band mass of 0.32 free-electron masses binds it by roughly 0.023 eV.", "At a charge of −1, it has 4 As at 2.53 Å, where Ga had 4 As at 2.45 Å.", "These energies put the crystal 8 meV per atom above its competing phases of other formulas, which is within the functional's error, so it is taken as level with them, which narrows the chemical potentials' range or fixes them.", "The remaining notes are on the crystal's structure and ground state.", "Only estimates put some other structures of this formula higher, so one may still be lower. They rest partly on a stored DFT result in our DFT code's r²SCAN, shifted by a fit to the scale of our DFT code's r²SCAN+rVV10, and partly on a structure that a learned potential relaxed, and DFT didn't.", "At its size, the gap in r²SCAN+rVV10 is typically 20 to 40% too narrow, by our tests, and can be under half the real one."]}, "run_times": {"this_property": ["Our DFT code, r²SCAN single point, 2 runs (8 atoms): 7 s (75 k-points) and 13 s (200 k-points) on 4 vCPUs (AMD EPYC).", "Our DFT code, r²SCAN single point with band energies, 3 runs (8 atoms): from 10 s (5×5×5 k-mesh, bands at 4 k-points) to 21 s (147 k-points, bands at 70 k-points) on 4 vCPUs (AMD EPYC), summing to 42 s.", "Our DFT code, HSE06 single point (8 atoms, 75 k-points): 31 s on 16 vCPUs (AMD EPYC).", "Our DFT code, r²SCAN DFPT permittivity and Born charges with their ground state (8 atoms, 75 k-points): 9.6 min on 4 vCPUs (AMD EPYC).", "Our DFT code, r²SCAN DFPT Γ-point phonons with their ground state (8 atoms, 75 k-points): 8.4 min on 16 vCPUs (AMD EPYC).", "pydefect, finite-size charge corrections, 5 runs: 2 s each on 4 vCPUs (AMD EPYC), summing to 10 s.", "Its runs, timed or not, include those on the perfect crystal, and any on an element, but not those behind its hull of competing phases."]}}